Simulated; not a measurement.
{"formula": "NaBaCrCl6", "space_group": "P312", "property": "effective masses", "method": {"name": "r²SCAN+U+rVV10 without spin–orbit coupling or phonons, as the bare bands' conductivity masses, averaged over each edge's carriers at 300 K", "program": "The DFT code and BoltzTraP2 26.3.1"}, "notes": ["A carrier's mass is the harmonic mean over directions.", "The distance to the next band is the least at one k-point, among the states within 0.1 eV of the edge.", "The masses are averaged over magnetic domains.", "The moments are held in their order, which a real crystal may have lost at 300 K. Another order, even of nearly the same energy, can halve or double a heavy mass.", "These masses can depend strongly on the U, and with the same U two codes differed by a quarter in one of our tests. Real carriers in such a crystal may hop as small polarons, which are left out.", "The remaining notes are on the crystal's structure and ground state.", "In our tests on five chlorides and bromides, the gap in r²SCAN with a U was up to 1.5 eV too narrow.", "r²SCAN+U+rVV10 can choose the wrong magnetic order, or give one to a crystal that really has none."], "caution": "Some of these results are doubtful; see the notes after them.", "values": {"electron_mass_mₑ": 12, "electron_masses_by_direction_mₑ": {"in the ab plane": 16, "along c": 8.2}, "electron_density_of_states_mass_mₑ": 13, "effective_density_of_conduction_states_at_300_K_per_cm3": 1.2e+21, "distance_to_the_next_conduction_band_of_its_spin_eV": 0.0, "hole_mass_mₑ": 10, "hole_masses_by_direction_mₑ": {"in the ab plane": 11, "along c": 9.2}, "hole_density_of_states_mass_mₑ": 8.5, "effective_density_of_valence_states_at_300_K_per_cm3": 6.2e+20, "distance_to_the_next_valence_band_of_its_spin_eV": 0.0}, "structure": {"cell": {"a": 6.708, "c": 6.35}, "sites": [["Na", "1a", 0, 0, 0], ["Ba", "1d", "1/3", "2/3", 0.5], ["Cr", "1e", "2/3", "1/3", 0], ["Cl", "6l", 0.3732, 0.0544, 0.7827]], "relaxed_in": "r²SCAN+U+rVV10 (U = 1 eV on Cr)", "starting_structure": "a calculated one from the Alexandria database"}, "ground_state": {"method": "r²SCAN+U+rVV10", "program": "dft", "energy_above_hull_meV_per_atom": 67, "magnetic_order": "antiferromagnetic", "kind_of_order_is_decided_in_this_method": false}, "notes_on_the_results": {"notes": ["The magnetic cell is twice as large as the crystal's primitive cell. That folds the bands, so the next band can be the same one, brought from another wavevector.", "The remaining notes are on the crystal's structure and ground state.", "The magnetic order is undecided, since the lowest states are too close to rank with confidence.", "The gap depends on the order: in r²SCAN+U+rVV10 and on the same k-points, another state, with a net moment of 3.0 μB per formula unit, has a gap that is 0.13 eV narrower."], "on_the_method": {"known_error": "We have no test on magnets or on bands as narrow as its electrons' and holes', whose masses depend strongly on the functional and the U, and whose real carriers often hop as small polarons."}}, "run_times": {"this_property": ["r²SCAN+U+rVV10 single point with band energies, 6 runs (18 atoms, 96 k-points, spin-polarised): from 21 s (bands at 1 k-point) to 3.0 min (bands at 320 k-points) on 16 vCPUs (Intel Xeon), summing to 8.8 min.", "BoltzTraP2, band interpolation and Boltzmann transport (18 atoms, 28 bands, 271 irreducible k-points): 7 s on 4 vCPUs (Intel Xeon).", "Together these used 2.4 vCPU-hours."]}}